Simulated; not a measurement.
{"material": "amorphous Ti₆₅Ga₁₃La₁₂Hf₁₀ oxide", "family": "optical oxide films and glasses", "design": {"base": "Ti", "second": "Ga", "second_percent": 13, "third": "La", "third_percent": 12, "fourth": "Hf", "fourth_percent": 10}, "nominal_atomic_percent": {"Ga": 4.52, "Hf": 3.48, "La": 4.17, "O": 65.22, "Ti": 22.61}, "method": "One cell of this glass, which learned potentials quenched from the melt and DFT then relaxed. One cell's values scatter about the glass's. Springs kept the hot anions from pairing. So fast a quench leaves more disorder than a real glass has, and the composition may really crystallise or unmix. VASP then calculated the cells in r²SCAN+rVV10 at one k-point, without spin. A cell counts as relaxed if no force is over 0.15 eV/Å. A learned potential proposes how the ions follow a strain or a field, and directions in which it slides are pinned. That can leave one cell's modulus a fifth too high. The moduli are Voigt's averages, an upper bound. Neighbours are counted within 1.32 times the cation's usual distance to its three nearest anions, and their means are over the cations. The mean bond length averages each kind of bond's median. The formation energy is from the elements' crystals and molecules, whose runs had their own cutoff and k-meshes, with no correction. The electrons' responses are plain r²SCAN's. The spectrum is of independent electrons on a finer mesh, with the empty bands raised by HSE06's shift. Tauc's line is fitted where α is 30,000 to 200,000 per cm, and no gap is given where it ends well below the cells' lowest transitions. The index is at 633 nm, from ε∞ in a finite field, with that spectrum's dispersion.", "check_against_measurements": {"summary": "Against measurements on dense films and bulk glasses of oxides and oxynitrides, this method's mean error, and its root-mean-square error in a change, were: density 1% low and 5% (45 cases); Young's modulus 18% low and 21% (29 cases); index 1% high and 3% (34 cases); dielectric constant κ 3% low and 37% (76 cases); Tauc gap 13% low and 23% (31 cases, and 1 with no value). Over amorphous materials of all sorts, they were 1% high and 2% for 50 bond lengths, and 1% high and 13% for 53 coordination numbers. No formation energy or thermal conductivity was compared.", "properties": {"density": {"bar": "met", "least_change_taken_as_resolved": "12%"}, "Young's modulus": {"bar": "missed, with an error in a change of 21% (23% among films), against a bar of 11% and 64% for predicting no change", "least_change_taken_as_resolved": "26%"}, "refractive index": {"bar": "missed, with an error in a change of 4.1% among films, against a bar of 3.5% and 19% for predicting no change", "least_change_taken_as_resolved": "7%"}, "dielectric constant κ": {"bar": "missed, with an error in a change of 37% (45% among films), against a bar of 15% and 90% for predicting no change", "least_change_taken_as_resolved": "57%"}, "Tauc gap": {"bar": "missed, with an error in a change of 23%, against a bar of 9% and 39% for predicting no change", "least_change_taken_as_resolved": "26%"}, "mean bond length": {"bar": "missed, with an error in a change of 2.7% among films, against a bar of 2% and 22% for predicting no change", "least_change_taken_as_resolved": "4%"}, "mean coordination number": {"bar": "missed, with an error in a change of 13% (15% among films), against a bar of 10% and 69% for predicting no change", "least_change_taken_as_resolved": "17%"}}}, "atoms_in_the_cell": {"Ga": 6, "Hf": 3, "La": 4, "O": 67, "Ti": 23}, "density_g_per_cm3": 4.996, "youngs_modulus_gpa": 130.103, "mean_coordination": 5.778, "mean_bond_length_angstrom": 2.037, "formation_energy_ev_per_atom": -3.225, "static_dielectric_constant": 26.52, "refractive_index": 2.265, "tauc_gap_ev": 4.107, "bulk_modulus_gpa": 103.54, "shear_modulus_gpa": 50.405, "electronic_dielectric_constant": 4.876, "hse06_gap_between_levels_at_gamma_ev": 4.128, "failures": [], "structure_from_the_learned_potential": {"cubic_cell_side_angstrom": 10.694, "positions_angstrom": {"Ga": [[6.561, 3.589, 3.02], [7.399, 0.783, 1.706], [1.044, 6.099, 6.377], [3.529, 3.727, 1.474], [1.93, 2.156, 3.681], [5.938, 8.315, 4.156]], "Hf": [[0.362, 10.617, 9.221], [8.557, 7.324, 6.172], [10.09, 4.557, 4.028]], "La": [[1.989, 7.145, 0.528], [8.354, 8.259, 10.086], [10.516, 9.869, 1.993], [2.966, 4.029, 9.061]], "O": [[4.468, 7.575, 1.007], [8.259, 4.34, 9.515], [7.259, 5.309, 2.187], [1.378, 5.756, 9.42], [1.955, 1.962, 8.114], [5.909, 8.965, 9.869], [1.788, 1.915, 5.546], [2.815, 8.351, 9.5], [8.71, 5.942, 4.732], [4.16, 7.623, 4.674], [6.748, 10.172, 7.451], [3.981, 5.199, 5.56], [10.212, 1.347, 10.595], [2.575, 7.056, 6.872], [7.979, 1.963, 8.285], [5.318, 1.045, 9.152], [7.28, 9.753, 1.149], [6.439, 7.279, 5.698], [5.137, 5.598, 7.703], [2.054, 0.219, 10.275], [10.309, 1.007, 7.441], [3.714, 5.296, 0.476], [2.272, 6.987, 3.003], [7.101, 4.154, 6.985], [2.249, 9.412, 1.924], [8.281, 3.378, 3.843], [1.53, 3.702, 0.634], [10.399, 3.326, 8.829], [9.042, 9.418, 6.395], [9.271, 3.451, 0.9], [3.508, 10.494, 7.675], [9.121, 7.903, 1.708], [9.71, 6.183, 10.381], [5.475, 3.71, 1.502], [4.676, 5.608, 3.014], [0.295, 3.003, 3.135], [8.971, 10.228, 9.064], [4.636, 9.476, 3.095], [0.025, 7.623, 5.513], [0.052, 9.051, 10.459], [6.009, 3.44, 4.829], [7.656, 6.8, 8.057], [6.242, 1.623, 2.88], [1.191, 5.274, 4.709], [4.659, 8.385, 7.491], [3.433, 1.2, 3.021], [2.078, 9.4, 4.925], [8.389, 8.376, 4.234], [6.561, 10.077, 4.444], [5.549, 3.785, 9.457], [4.702, 0.009, 0.874], [2.865, 3.797, 3.196], [1.254, 1.173, 1.958], [7.33, 1.885, 0.245], [10.068, 6.226, 7.396], [8.748, 0.491, 2.887], [4.205, 2.893, 7.173], [6.829, 6.099, 10.555], [9.689, 5.558, 2.328], [8.096, 1.193, 5.68], [3.653, 2.291, 0.288], [9.781, 3.458, 5.9], [6.481, 7.59, 2.501], [10.384, 10.309, 4.394], [4.473, 0.936, 5.429], [0.996, 9.438, 7.595], [1.314, 4.401, 7.259]], "Ti": [[6.793, 5.332, 8.75], [8.557, 5.123, 0.716], [5.403, 5.985, 1.383], [0.54, 2.657, 7.113], [2.94, 8.649, 3.545], [5.527, 9.115, 1.032], [3.23, 1.368, 6.732], [8.425, 10.348, 4.551], [7.996, 3.036, 5.645], [8.304, 6.967, 2.968], [5.287, 4.09, 6.367], [5.52, 2.309, 10.417], [4.642, 6.966, 6.413], [5.014, 0.563, 3.79], [0.289, 2.656, 1.234], [3.111, 5.527, 3.941], [2.897, 0.47, 1.085], [10.45, 5.229, 8.899], [8.828, 2.504, 9.751], [5.336, 10.038, 8.48], [8.411, 0.31, 7.526], [2.743, 8.684, 7.838], [0.374, 9.335, 5.769]]}}, "structure_relaxed_by_dft": {"cubic_cell_side_angstrom": 10.696, "positions_angstrom": {"Ga": [[6.552, 3.594, 3.026], [7.399, 0.79, 1.704], [1.047, 6.096, 6.392], [3.519, 3.734, 1.476], [1.928, 2.155, 3.675], [5.926, 8.311, 4.154]], "Hf": [[0.374, 10.63, 9.208], [8.567, 7.335, 6.177], [10.091, 4.557, 4.045]], "La": [[1.987, 7.164, 0.51], [8.353, 8.267, 10.084], [10.513, 9.892, 1.965], [2.951, 4.014, 9.072]], "O": [[4.469, 7.577, 1.019], [8.264, 4.34, 9.532], [7.253, 5.306, 2.195], [1.354, 5.746, 9.416], [1.944, 1.935, 8.117], [5.895, 8.964, 9.869], [1.793, 1.908, 5.546], [2.837, 8.373, 9.498], [8.718, 5.947, 4.739], [4.148, 7.599, 4.672], [6.746, 10.184, 7.452], [4.005, 5.197, 5.569], [10.215, 1.353, 10.594], [2.587, 7.049, 6.883], [7.984, 1.962, 8.278], [5.295, 1.036, 9.168], [7.286, 9.753, 1.143], [6.445, 7.287, 5.697], [5.147, 5.608, 7.713], [2.049, 0.226, 10.289], [10.316, 1.005, 7.43], [3.708, 5.302, 0.462], [2.284, 6.987, 2.985], [7.103, 4.148, 6.993], [2.238, 9.419, 1.93], [8.28, 3.391, 3.86], [1.53, 3.694, 0.635], [10.4, 3.335, 8.816], [9.046, 9.429, 6.397], [9.277, 3.455, 0.897], [3.511, 10.494, 7.668], [9.115, 7.906, 1.709], [9.696, 6.198, 10.387], [5.474, 3.722, 1.487], [4.671, 5.608, 3.008], [0.288, 3.013, 3.134], [8.989, 10.233, 9.057], [4.624, 9.469, 3.11], [0.031, 7.632, 5.539], [0.064, 9.06, 10.463], [6.0, 3.433, 4.842], [7.665, 6.799, 8.066], [6.235, 1.636, 2.872], [1.196, 5.293, 4.701], [4.665, 8.394, 7.479], [3.437, 1.192, 3.024], [2.086, 9.396, 4.943], [8.403, 8.377, 4.241], [6.572, 10.077, 4.414], [5.553, 3.783, 9.451], [4.705, 0.003, 0.893], [2.863, 3.809, 3.207], [1.261, 1.179, 1.961], [7.33, 1.881, 0.228], [10.062, 6.21, 7.389], [8.75, 0.506, 2.887], [4.198, 2.887, 7.187], [6.827, 6.101, 10.559], [9.681, 5.549, 2.336], [8.111, 1.192, 5.676], [3.656, 2.281, 0.299], [9.791, 3.456, 5.899], [6.487, 7.588, 2.505], [10.385, 10.294, 4.383], [4.483, 0.937, 5.433], [1.003, 9.434, 7.608], [1.341, 4.374, 7.225]], "Ti": [[6.79, 5.339, 8.76], [8.56, 5.133, 0.737], [5.4, 5.974, 1.379], [0.551, 2.655, 7.097], [2.931, 8.653, 3.538], [5.53, 9.112, 1.034], [3.232, 1.366, 6.735], [8.438, 10.353, 4.543], [8.001, 3.034, 5.66], [8.306, 6.97, 2.978], [5.294, 4.082, 6.385], [5.52, 2.31, 10.416], [4.654, 6.961, 6.414], [5.02, 0.562, 3.798], [0.278, 2.654, 1.233], [3.111, 5.542, 3.961], [2.906, 0.484, 1.089], [10.415, 5.23, 8.915], [8.83, 2.51, 9.747], [5.329, 10.035, 8.479], [8.41, 0.309, 7.522], [2.752, 8.684, 7.83], [0.381, 9.348, 5.775]]}}, "run_times": ["melt and quench on the learned potential PET-MAD-S 1.6 (with VASP's single points, to correct its pressure), 6 runs (101 to 103 atoms): 7,504 to 7,943 s each on 4 vCPUs (AMD EPYC).", "r²SCAN+rVV10 relaxation in VASP, 6 runs (101 to 103 atoms): 830 to 10,174 s each on 16 vCPUs (AMD EPYC, Intel Xeon).", "r²SCAN response to a field in VASP, 4 runs (101 to 103 atoms): 1,297 to 3,563 s each on 16 vCPUs (AMD EPYC, Intel Xeon).", "r²SCAN response to a field in VASP (again, by damped steps, as the Born charges had missed their sum rule) (101 atoms): 3,183 s on 16 vCPUs (AMD EPYC).", "r²SCAN+rVV10 force constants in VASP, 4 runs (101 to 103 atoms): 1,189 to 2,107 s each on 16 vCPUs (AMD EPYC, Intel Xeon).", "r²SCAN+rVV10 elastic constants in VASP, 6 runs (101 to 103 atoms): 2,240 to 5,141 s each on 16 vCPUs (AMD EPYC, Intel Xeon).", "HSE06 levels in VASP, 4 runs (101 to 103 atoms): 317 to 646 s each on 16 vCPUs (AMD EPYC).", "r²SCAN optical spectrum in VASP, 4 runs (101 to 103 atoms): 819 to 1,169 s each on 16 vCPUs (AMD EPYC, Intel Xeon)."]}